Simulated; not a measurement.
{"formula": "K3SbS4", "space_group": "Cmc2_1", "property": "spontaneous polarisation and its reversal", "method": {"name": "r²SCAN+rVV10, by the Berry phase along a path from a relaxed non-polar structure, at 0 K", "program": "The DFT code, with our own scripts for that structure, the path, the branch and the barrier", "known_error": "In our tests on 22 ferroelectric phases, the polarisation at 0 K was typically 28% from the one measured at finite temperature and usually too high, by half or more in all five with barriers under 5 meV per atom. At worst it was 6.6 times the measured one in SrBi₂Ta₂O₉ and 3.5 times in Sn₂P₂S₆, or 1.9 and 2.3 times other published values, which we took up only after seeing those misses. No measurement tests the barrier or the field."}, "notes": ["The polarisation is the change from the reference, a non-polar structure halfway to the reversed crystal, on the one branch that the Berry phase follows over 6 points of a path from there to the crystal, which are interpolated and not relaxed. It is the charge that this route carries, and one that moves other atoms, or turns whole molecules, can give another size or the opposite sign.", "The reference was relaxed with its symmetry held, and is given with its own axes, origin and order of sites.", "The reference is the top of the path. Another route could be easier.", "The ideal field comes from the path's steepest slope of the energy against the polarisation, with the whole crystal turning over at once. Real crystals switch at far lower fields, by moving the walls between domains, if they don't break down first.", "Of six far references that were found, DFT was given only the two that a learned potential, PET-OMat, chose after relaxing each itself. No value here is the potential's.", "The values leave out spin–orbit coupling.", "The remaining notes are on the crystal's structure and ground state.", "The gap in r²SCAN+rVV10 is typically 20 to 30% too narrow, by our tests."], "caution": "Some of these results are doubtful; see the notes after them.", "values": {"spontaneous_polarisation_μC_per_cm2": 1.4, "switching_barrier_upper_bound_meV_per_atom": 0.8, "polar_well_depth_upper_bound_meV_per_atom": 0.8, "ideal_switching_field_upper_bound_MV_per_cm": 5.7, "its_components_along_the_axes_μC_per_cm2": {"c": 1.4}, "quanta_between_branches_μC_per_cm2": {"c": 27.0}, "shifts_along_the_polarisation_Å": {"K1": -0.01, "K2": 0.06, "Sb": 0.0, "S1": 0.09, "S2": -0.07, "S3": -0.01}, "reference_band_gap_eV": 2.67, "reference_energy_above_the_crystal_meV_per_atom": 0.8, "reference_structure": {"space_group": "P-42_1c", "cell": {"a": 7.632, "c": 7.797}, "sites": [["K", "2a", 0, 0, 0], ["K", "4d", 0, 0.5, 0.0693], ["Sb", "2b", 0, 0, 0.5], ["S", "8e", 0.1575, 0.1979, 0.3275]]}}, "structure": {"cell": {"a": 10.585, "b": 11.229, "c": 7.64}, "sites": [["K", "4a", 0, 0.2026, 0], ["K", "8b", 0.2235, 0.4698, 0.0091], ["Sb", "4a", 0, 0.2552, 0.5009], ["S", "4a", 0, 0.07, 0.356], ["S", "4a", 0, 0.4106, 0.294], ["S", "8b", 0.1808, 0.2707, 0.6776]], "relaxed_in": "r²SCAN+rVV10", "starting_structure": "a measured one from the Crystallography Open Database"}, "ground_state": {"method": "r²SCAN+rVV10", "program": "dft", "energy_above_hull_meV_per_atom": 0, "magnetic_order": "none"}, "notes_on_the_results": {"notes": ["So low a barrier is near the least that the calculation resolves, and heat or zero-point motion may leave the real crystal non-polar.", "The shifts of the crystal's sites run from the reference to the crystal, and are measured from the mean of the S atoms. The largest shift in any direction is 0.44 Å, of K.", "The path has a gap at every point that was calculated.", "The search went on to far references, which take a large shear, or a shift of over 1.2 Å for some atom or 0.56 Å as a root mean square. Their paths' values are printed only for comparison, since a real crystal may well not switch by so long a route.", "A far one, in space group Cmcm, lies 347 meV per atom above the crystal. It gives no polarisation, since it has no gap, or one under 0.15 eV, in r²SCAN+rVV10 (whose gaps are usually too narrow).", "A far one, in space group P4_2/mnm, lies 348 meV per atom above the crystal. It gives no firm polarisation, since on the way to it the gap closes, or falls under 0.15 eV, in r²SCAN+rVV10 (whose gaps are usually too narrow). Followed across the little gap that is left, its path gives a polarisation of 1.4 μC/cm² along +c and a barrier of at most 531 meV per atom, which are too unsure to be given as values."]}, "run_times": {"this_property": ["r²SCAN+rVV10 relaxation, 7 runs (16 atoms): from 9 s (3×3×3 k-mesh, 9 steps) to 33 s (3×3×3 k-mesh, 12 steps) on 16 vCPUs (AMD EPYC), summing to 2.0 min.", "r²SCAN+rVV10 single point with band energies, 4 runs (16 atoms): from 10 s (54 k-points, bands at 15 k-points) to 20 s (54 k-points, bands at 175 k-points) on 16 vCPUs (AMD EPYC), summing to 59 s.", "r²SCAN+rVV10 single point with band energies (16 atoms, 3×3×3 k-mesh, bands at 4 k-points): 11 s on 4 vCPUs (AMD EPYC).", "r²SCAN+rVV10 single point with Berry-phase polarisation, 2 runs (16 atoms, 4×4×4 k-mesh): 3.1 to 3.4 min each on 4 vCPUs (AMD EPYC).", "r²SCAN+rVV10 single point with Berry-phase polarisation, 15 runs (16 atoms): from 37 s (4×4×4 k-mesh) to 3.0 min (5×5×5 k-mesh) on 16 vCPUs (AMD EPYC), summing to 21 min.", "The learned potential PET-OMat, screening of polarisation-switching paths (16 atoms, 6 paths): 50 s on 4 vCPUs (Intel Xeon).", "r²SCAN+rVV10 single point (16 atoms, 192 k-points): 11 s on 16 vCPUs (AMD EPYC).", "Together these used 7.0 vCPU-hours."]}}